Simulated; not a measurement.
{"formula": "K2Mo2O7", "space_group": "C2/m", "property": "orbital make-up of the electronic states", "method": {"name": "r²SCAN, with Löwdin's projections of the states", "program": "our DFT code", "known_error": "In our tests on 61 crystals, our DFT code and VASP agreed within 0.05 eV on a centre and 1 point on a share nine times in ten, but another choice of orbitals often changes a share by 10 to 60% of itself, and typically moves a centre by 0.1 eV, or by 0.3 for an early metal's d and 0.7 for a metal's p."}, "notes": ["Our DFT code projects the states on free atoms' orbitals, made orthogonal by Löwdin's method, and our own script averages over energy, so counts and shares are approximate.", "A shell's centre is the mean energy of the middle 80% of its filled states, over all its element's atoms, and its marks are the means around their 10% and 90% points. Its count includes its share of the bonds, so a formally empty shell has one too.", "What a shell has below the lowest energy that is counted, as in the 2s bands of N, O and F, is left out, so its count can be short.", "Energies are from the valence-band top, and states are counted down to −12 eV, or −17 for K 3p. A shell may have gaps between its marks, so its centre is a mean and needn't be a level. Weight in a distant band can pull a mark far out, and the centre too.", "The shares of the highest filled and the lowest empty state are means over any states that are degenerate with them. Those within 0.3 eV can differ, since a flatter band nearby can outweigh that state.", "The rest of the states lies in shells that aren't named, such as most elements' outer s, or in no orbital, as between the atoms. Most metals' empty p shells aren't projected on, so their neighbours' counts and shares take in part of that weight.", "The remaining notes are on the crystal's structure and ground state.", "In a wide-gap oxide of Ti, V, Nb, Ta, Mo or W, the gap in r²SCAN is typically 0 to 15% below the measured edge of absorption, by our tests."], "caution": "The crystal's structure or ground state is in some doubt; see the notes after the results.", "values": {"filled_shells": {"K 3p": {"electrons_per_atom": 6.0, "centre_eV": -10.25, "lower_mark_eV": -10.3, "upper_mark_eV": -10.2}, "Mo 4d": {"electrons_per_atom": 3.4, "centre_eV": -3.08, "lower_mark_eV": -4.2, "upper_mark_eV": -2.3}, "O 2p": {"electrons_per_atom": 4.8, "centre_eV": -1.47, "lower_mark_eV": -3.6, "upper_mark_eV": -0.1}}, "shares_within_0.3_eV_of_the_valence_band_top_percent": {"O 2p": 98, "the rest": 2}, "shares_within_0.3_eV_of_the_conduction_band_bottom_percent": {"Mo 4d": 56, "O 2p": 36, "the rest": 7}, "shares_of_the_highest_filled_state_percent": {"O 2p": 99, "the rest": 1}, "shares_of_the_lowest_empty_state_percent": {"Mo 4d": 55, "O 2p": 34, "the rest": 11}}, "structure": {"cell": {"a": 7.951, "b": 10.371, "c": 5.496, "beta": 101.41}, "sites": [["K", "4g", 0, 0.3056, 0], ["Mo", "4i", 0.2187, 0, 0.4158], ["O", "2c", 0, 0, 0.5], ["O", "4i", 0.374, 0, 0.6866], ["O", "8j", 0.2382, 0.137, 0.2416]], "relaxed_in": "r²SCAN", "starting_structure": "a calculated one from the Alexandria database"}, "ground_state": {"method": "r²SCAN", "program": "our DFT code", "energy_above_hull_meV_per_atom": 32, "magnetic_order": "none"}, "notes_on_the_results": {"notes": ["The highest energy at which K 3p holds most of the states is −10.17 eV, and the next band begins 5.20 eV above that.", "The remaining notes are on the crystal's structure and ground state.", "The crystal lies 32 meV per atom above another structure of this formula, a measured one (COD 1530332) in space group P-1."]}, "run_times": {"this_property": ["Our DFT code, r²SCAN single point with density of states (11 atoms, 80 k-points, 891-point k-mesh for the density of states): 32 s on 16 vCPUs (Intel Xeon)."]}}